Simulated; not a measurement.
{"formula": "Y5Zn2Bi", "space_group": "I4/mcm", "property": "magnetic ground state among collinear orders", "method": {"name": "r²SCAN", "program": "dft", "known_error": "On metals with no moment on V to Ni or in an f shell in our tests, it told rightly whether a magnet has a net moment or is an antiferromagnet in 4 of 7, gave moments to 7 of 18 that have no magnetic order, and made weak magnets' moments several times too large. Its competing phases and elements may have used any of our builds. Put on one zero, their energies agreed within 0.13 meV per atom in nine of ten, but about one magnetic run in fifty ended in another state."}, "notes": ["The moments are spins alone, and a site's is that within a sphere whose radius is about 0.4 of its atom's shortest bond.", "A label such as Y1 counts that element's sites, in the structure's order.", "The values with spin–orbit coupling rest on a further run, with no atom moved and the spins started along c. All the others leave it out.", "The polarisation is averaged over about 0.1 eV.", "This is the lowest state found from seven collinear starts."], "caution": "Some of these results are doubtful; see the notes after them.", "structure": {"cell": {"a": 8.147, "c": 12.942}, "sites": [["Y", "4c", 0, 0, 0], ["Y", "16l", 0.1537, 0.6537, 0.1415], ["Zn", "8h", 0.3612, 0.8612, 0], ["Bi", "4a", 0, 0, 0.25]], "relaxed_in": "r²SCAN", "starting_structure": "a calculated one from the Alexandria database"}, "values": {"magnetic_order": "ferromagnetic", "kind_of_order_is_decided_in_this_method": false, "net_moment_μB_per_formula_unit": 0.28, "magnetisation_T": 0.015, "site_moments_μB": {"Y1": 0.05}, "spin_polarisation_at_fermi_level_percent": 35, "with_spin_orbit": {"net_spin_moment_μB_per_formula_unit": 0.35}, "without_it_on_the_same_k_points": {"net_spin_moment_μB_per_formula_unit": 0.35}}, "ground_state": {"method": "r²SCAN", "program": "dft", "energy_above_hull_meV_per_atom": 0}, "notes_on_the_results": {"notes": ["Its moments are too faint for the states to be ranked, so the kind of order isn't decided.", "DFT often gives a metal weak moments that the real one lacks, so this one's may not be real."]}}